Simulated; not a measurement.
{"step": "SiHOC(CH3)(CHC(CH3)(O))* → acac* + SiH*", "abbreviations": {"acac": "acetylacetonate, C5H7O2"}, "face": "Mo(110)", "about": "Part of a network of reactions for the thermal atomic layer deposition of Mo on itself. The slab was cut from the crystal at rev-vdW-DF2's lattice (a = 3.149 Å), and is 6.7 Å thick, with its lowest 50% of atoms held. In rev-vdW-DF2's tests of this slab with Cl, CO and an adatom, a finer k-mesh than the energies' moved an energy of adsorption by up to 0.03 eV (1.5%), a wider cell (where the site was the same) by 0.02 eV (0.8%), and more held layers by 0.02 eV (0.9%), where the percentages are of those energies' mean size. ", "method": "Plane-wave PAW DFT in our DFT code. rev-vdW-DF2 made the structures and vibrations, from starts that learned potentials proposed, and r²SCAN+rVV10, optB88-vdW and RPBE are single points on those structures. optB88-vdW is close kin to rev-vdW-DF2, so their agreement shows little, and RPBE has no dispersion, so it binds large fragments too weakly. A star marks what is adsorbed. Each fragment is alone in its cell on a clean face, where a film that grows is crowded and rough. Energies are electronic, with no zero-point energy unless they say so. The slab is Mo64, with its lowest 32 atoms held, in a cell of 1.12 nm² by 25 Å, with a dipole correction. Its k-mesh is 2×2 shifted for structures and 3×3 for energies, which are extrapolated from a Gaussian smearing of 0.2 eV. Each energy had a search for lower electronic states. rev-vdW-DF2's also tested for a magnet, and the other methods have spin only where it found one. Wavenumbers are with the slab held still, so by the reduced mass the stretch of a bond to one of its atoms is too low, by up to about half where that atom is much the lighter. Reactants and products are each at their lowest found, and apart, from runs that aren't among those timed here. Atoms count as bonded within 1.22 times the sum of their covalent radii plus 0.1 Å, and hollows of different stacking aren't told apart.", "search": "The learned potential PET-MAD began 18 scans and 40 guesses with the bonds half made, and refined the lowest, which it also tried at 24 other places. Another learned potential climbed from 32 copies of the lowest tops. DFT tried 4 of the lowest paths, and a lower one may exist. Moves between sites and conformers are taken to be faster than the step. One calculator jumped between all these structures, which is the likely cause of any warning on its trajectory's energy.", "known_errors": ["Against 15 barriers of small molecules on Ru, Rh, Ir and NiAl, derived from measurements (three are those of functionals that match molecular beams, one of them RPBE), the mean absolute error was 0.41 eV (46% of the mean size) in rev-vdW-DF2, 0.50 (55%) in r²SCAN+rVV10, 0.35 (39%) in optB88-vdW and 0.16 (18%) in RPBE. On average rev-vdW-DF2 put the 7 from the gas 0.56 eV (77%) too low, the 5 splittings on the surface 0.29 eV (31%) too low and the 3 recombinations 0.28 eV (22%) too high. In rev-vdW-DF2, 29 differences between them of over 0.2 eV (0.87 on average) were 58% off, and 86% had the right sign. So rev-vdW-DF2 missed our pass mark (0.2 eV and 25%, with differences under 50% off and 85% right in sign). RPBE met it. Trends between faces are barely tested. No measured case had a halogen, a precursor or a large ligand, or was on Mo or a silicide.", "A random 162 steps were searched again on PET-MAD alone, about three times as hard and from another seed. In rev-vdW-DF2 its top was over 0.1 eV lower (about 14% of a typical barrier) in 24, and that much higher in 11. Only 10 of the lower ones were converged saddles that lead to the products, and those were at most 0.5 eV lower.", "As a test of the program alone, VASP made r²SCAN+rVV10 single points on the same structures for 1099 steps of smaller fragments without spin. Its barriers differed from our DFT code's by a mean 0.004 eV (0.6% of their mean size), and by at most 0.03."], "outcome": "The top is a saddle that was converged on DFT's forces, with a negative curvature along its mode. DFT relaxations from its two sides gave the structures before and after it. Those could stop at 0.05 eV/Å, so either may be a shelf and no true minimum.", "top_above_the_reactants_eV": {"rev-vdW-DF2": 0.03, "r²SCAN+rVV10": 0.05, "optB88-vdW": 0.02, "RPBE": 0.01, "range": "0.04 eV, of values near zero (0.03 eV without RPBE)"}, "reaction_energy_eV": {"rev-vdW-DF2": -0.79, "r²SCAN+rVV10": -0.88, "optB88-vdW": -0.8, "RPBE": -0.94, "range": "0.15 eV, 18% of their mean size (0.09 eV without RPBE)", "signs": "agree"}, "rates": {"about": "By transition-state theory, at kT/h over the highest in free energy of the top and the two sides, with no tunnelling, diffusion or count of equivalent paths. Where two fragments meet, a constant is per site, and is to be multiplied by both coverages. The adsorbate's atoms vibrate harmonically on a rigid slab, with imaginary modes and those under 50 cm⁻¹ raised to that, which understates the entropy of what is loosely bound.", "°C": [200, 300, 400], "forward": {"rev-vdW-DF2_zero_point_change_to_the_top_eV": -0.01, "rev-vdW-DF2_prefactor_over_the_top_at_300_°C_per_s": "5.6e+12", "log10_rate_constant_per_s": {"rev-vdW-DF2": [12.6, 12.6, 12.7], "r²SCAN+rVV10": [12.3, 12.4, 12.5], "optB88-vdW": [12.6, 12.7, 12.7], "RPBE": [12.8, 12.8, 12.8], "range": [0.5, 0.4, 0.3], "range_without_RPBE": [0.3, 0.3, 0.2]}}, "backward": {"rev-vdW-DF2_zero_point_change_to_the_top_eV": -0.01, "rev-vdW-DF2_prefactor_over_the_top_at_300_°C_per_s": "3.4e+12", "log10_rate_constant_per_s": {"rev-vdW-DF2": [3.9, 5.4, 6.5], "r²SCAN+rVV10": [2.8, 4.5, 5.7], "optB88-vdW": [3.9, 5.4, 6.5], "RPBE": [2.6, 4.4, 5.6], "range": [1.3, 1.0, 0.9], "range_without_RPBE": [1.1, 0.9, 0.8]}}}, "in_rev-vdW-DF2": {"apart": {"SiHOC(CH3)(CHC(CH3)(O))*": "C to 1 Mo (×2); O to 2 Mo (×2); C to 2 Mo; Si to 4 Mo", "acac*": "C to 1 Mo (×2); O to 2 Mo (×2); C to 2 Mo", "SiH*": "Si to 4 Mo"}, "along_the_path": {"before": {"eV_against_the_top_on_the_structures_mesh": -0.03, "parting_O14–Si15_Å": 1.91, "bonded": "C to 1 Mo (×2); O to 2 Mo (×2); C to 2 Mo; Si to 4 Mo"}, "top": {"eV_against_the_top_on_the_structures_mesh": 0.0, "parting_O14–Si15_Å": 2.21, "bonded": "C to 1 Mo (×2); O to 2 Mo (×2); C to 2 Mo; Si to 3 Mo"}, "after": {"eV_against_the_top_on_the_structures_mesh": -0.92, "parting_O14–Si15_Å": 4.41, "bonded": "C to 1 Mo (×2); O to 2 Mo (×2); C to 2 Mo; Si to 4 Mo"}}, "at_the_top": {"bonds_to_the_slab_Å": {"C5–Mo(s)": [2.22], "O6–Mo(s)": [2.11, 2.18], "C7–Mo(s)": [2.45, 2.56], "C9–Mo(s)": [2.23], "O14–Mo(s)": [2.14, 2.19], "Si15–Mo(s)": [2.43, 2.55, 2.75]}, "own_bonds_Å": {"C1–C5": 1.51, "C5–O6": 1.41, "C5–C7": 1.46, "C7–C9": 1.47, "C9–C10": 1.51, "C9–O14": 1.44, "O14–Si15": 2.21, "Si15–H16": 1.5}, "bader_charge_e": -1.74, "bader_charges_e": {"C1": 0.04, "C5": 0.3, "O6": -1.08, "C7": -0.23, "C9": 0.22, "C10": 0.04, "O14": -1.13, "Si15": 0.64}, "work_function_eV": {"clean": 4.84, "with_it": 4.21}, "d_band_centre_of_the_bonded_atoms_when_clean_eV": -0.21, "largest_move_of_a_slab_atom_Å": 0.17, "wavenumbers_cm-1": "99i 94 104 135 143 189 194 215 237 248 263 269 333 355 377 399 425 450 496 539 610 630 737 772 847 897 974 998 1012 1039 1108 1168 1208 1346 1350 1359 1401 1416 1426 1428 2080 2887 2902 2937 2971 3015 3023 3040", "structure_Å": "C1 0.00 0.00 3.15; H2 -0.10 -1.07 3.36; H3 1.03 0.19 2.81; H4 -0.16 0.56 4.09; C5 -0.99 0.45 2.11; O6 -0.78 1.77 1.67; C7 -2.36 -0.05 2.17; H8 -2.43 -0.98 2.74; C9 -3.65 0.65 2.10; C10 -4.61 0.47 3.25; H11 -5.59 0.91 3.02; H12 -4.77 -0.60 3.45; H13 -4.22 0.94 4.17; O14 -3.53 2.04 1.72; Si15 -4.15 4.15 1.94; H16 -4.18 3.98 3.43; Mo(s) -1.14 -0.46 0.09; Mo(s) -2.07 2.38 0.12; Mo(s) 0.65 2.20 0.09; Mo(s) -3.87 -0.33 0.11; Mo(s) -4.82 2.29 0.03; Mo(s) -2.89 4.88 -0.01; Mo(s) -5.76 4.79 0.07"}}, "run_times": ["a search for a fragment's poses with the learned potential PET-MAD (80 atoms): 444 s on 16 vCPUs (Intel Xeon).", "a search for a step's saddles with the learned potential PET-MAD (80 atoms): 545 s on 16 vCPUs (Intel Xeon).", "rev-vdW-DF2 search for a saddle and its ends in our DFT code, with the learned potential PET-MAD choosing the steps, 2 runs (80 atoms): 519 to 693 s each on 16 vCPUs (AMD EPYC).", "rev-vdW-DF2 relaxation of a slab in our DFT code (64 atoms): 29 s on 16 vCPUs (AMD EPYC).", "rev-vdW-DF2 single point on a slab in our DFT code, with a search for lower electronic states, 3 runs (64 to 80 atoms): 20 to 362 s each on 16 vCPUs (AMD EPYC).", "r²SCAN+rVV10 single point on a slab in our DFT code, with a search for lower electronic states, 2 runs (64 to 80 atoms): 166 to 259 s each on 16 vCPUs (AMD EPYC, Intel Xeon).", "optB88-vdW single point on a slab in our DFT code, with a search for lower electronic states, 2 runs (64 to 80 atoms): 41 to 901 s each on 16 vCPUs (AMD EPYC, Intel Xeon).", "RPBE single point on a slab in our DFT code, with a search for lower electronic states, 2 runs (64 to 80 atoms): 45 to 156 s each on 16 vCPUs (AMD EPYC, Intel Xeon).", "searches for saddles and their ends with a learned potential, and not DFT (80 atoms): 6 s on one shared H100.", "rev-vdW-DF2 force constants of an adsorbate by finite differences in our DFT code, 3 runs (80 atoms): 443 to 1,443 s each on 16 vCPUs (AMD EPYC, Intel Xeon)."]}